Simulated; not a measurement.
{"formula": "Cu2MnGaSe4", "space_group": "I-4", "property": "plasma frequency and Fermi velocity", "method": {"name": "r²SCAN", "program": "The DFT code and BoltzTraP2 26.3.1", "known_error": "In our tests on 28 metals, its plasma frequencies missed the measured ones by 13% in the median and were mostly too high, most of all in the magnets Fe and FeSn, at 1.7 and 2.6 times the measured."}, "notes": ["BoltzTraP2 interpolated the bands from 168 irreducible k-points. The sums over the Fermi surface are at 300 K, without spin–orbit coupling. The plasma frequency is Drude's, unscreened. All electrons are taken to have one mean free path λ, which isn't calculated. Correlations that make electrons heavier are left out.", "These are the figures of the magnetic order that is given, and can change much with that order.", "The remaining notes are on the crystal's structure and ground state.", "Without a U, r²SCAN can turn an insulating sulfide or selenide with moments into a metal, as r²SCAN did GaV₄S₈ in our tests, though most such metals had no gap in HSE06 either.", "r²SCAN can give a metal moments that are too large, or that the real one lacks, and can choose the wrong order."], "caution": "The crystal's structure or ground state is in some doubt; see the notes after the results.", "structure": {"cell": {"a": 5.594, "c": 11.277}, "sites": [["Cu", "2a", 0, 0, 0], ["Cu", "2c", 0, 0.5, 0.25], ["Mn", "2b", 0, 0, 0.5], ["Ga", "2d", 0, 0.5, 0.75], ["Se", "8g", 0.2413, 0.2446, 0.1272]], "relaxed_in": "r²SCAN", "starting_structure": "a calculated one from the Materials Project"}, "values": {"plasma_frequency_eV": 2.31, "rms_fermi_velocity_1e5_m_per_s": 3.32, "resistivity_times_mean_free_path_1e-16_ohm_m2": 35.0, "spin_polarisation_of_current_percent": 100}, "ground_state": {"method": "r²SCAN", "program": "dft", "energy_above_hull_meV_per_atom": 11, "magnetic_order": "ferromagnetic"}, "notes_on_the_results": {"notes": ["The resistivity times λ is 33.6 × 10⁻¹⁶ Ω m² in the ab plane and 38.2 along c, with a harmonic mean of 35.0.", "The mean plasma frequency is 2.31 eV for the majority spin and 0.00 eV for the minority spin, which add in squares. In these sums the two spins have 0.41 and 0.00 states per eV and atom. With one relaxation time, the current's spin polarisation is 100%, in favour of the majority spin.", "The remaining notes are on the crystal's structure and ground state.", "The Mn ions lie on a symmetry axis and, by a rough count from the net moment, may have their d level partly filled. Uniform strains that split it led to no clearly lower state, but no run started from a Jahn–Teller distortion that alternates from ion to ion. So r²SCAN could have missed a gap that needs such a distortion, or an order of the orbitals or charges."]}, "run_times": {"this_property": ["r²SCAN single point with band energies, 3 runs (8 atoms, 600 k-points, spin-polarised): from 38 s (bands at 168 k-points) to 52 s (bands at 320 k-points) on 16 vCPUs (AMD EPYC), summing to 2.2 min.", "BoltzTraP2, band interpolation and Boltzmann transport, 2 runs (8 atoms, 8 bands): 3 s (67 irreducible k-points) and 3 s (168 irreducible k-points) on 4 vCPUs (Intel Xeon).", "Together these used 36 vCPU-minutes."]}}